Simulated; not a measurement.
{"formula": "TiPS", "space_group": "Immm", "property": "orbital make-up of the electronic states", "method": {"name": "r²SCAN, with Löwdin's projections of the states", "program": "our DFT code", "known_error": "In our tests on 61 crystals, our DFT code and VASP agreed within 0.05 eV on a centre and 1 point on a share nine times in ten, but another choice of orbitals often changes a share by 10 to 60% of itself, and typically moves a centre by 0.1 eV, or by 0.3 for an early metal's d and 0.7 for a metal's p."}, "notes": ["Our DFT code projects the states on free atoms' orbitals, made orthogonal by Löwdin's method, and our own script averages over energy, so counts and shares are approximate.", "A shell's centre is the mean energy of the middle 80% of its filled states, over all its element's atoms, and its marks are the means around their 10% and 90% points. Its count includes its share of the bonds, so a formally empty shell has one too.", "Energies are from the Fermi level, and states are counted down to −17 eV. A shell may have gaps between its marks, so its centre is a mean and needn't be a level. Weight in a distant band can pull a mark far out, and the centre too.", "Densities of states are of both spins, and are converged to about 5%, except beside narrow peaks and in dips. Those at the Fermi level are averaged over about 0.1 eV, so beside a steep edge they take in its tail.", "The rest of the states lies in shells that aren't named, such as most elements' outer s, or in no orbital, as between the atoms. Most metals' empty p shells aren't projected on, so their neighbours' counts and shares take in part of that weight."], "caution": "The crystal's structure or ground state is in some doubt; see the notes after the results.", "structure": {"cell": {"a": 3.348, "b": 4.731, "c": 11.707}, "sites": [["Ti", "4i", 0, 0, 0.3681], ["P", "4g", 0, 0.2356, 0], ["S", "4j", 0.5, 0, 0.2125]], "relaxed_in": "r²SCAN", "starting_structure": "a calculated one from the Alexandria database"}, "values": {"filled_shells": {"Ti 3d": {"electrons_per_atom": 2.8, "centre_eV": -2.54, "lower_mark_eV": null, "upper_mark_eV": -0.6}, "P 3p": {"electrons_per_atom": 3.6, "centre_eV": -3.55, "lower_mark_eV": null, "upper_mark_eV": -1.0}, "S 3p": {"electrons_per_atom": 4.5, "centre_eV": -3.46, "lower_mark_eV": -5.8, "upper_mark_eV": -1.4}}, "states_at_the_fermi_level_per_eV_per_atom": 0.13, "mean_states_per_eV_per_atom_in_ranges_from_the_fermi_level": {"−1.5 to 0 eV": 0.5, "−0.3 to 0 eV": 0.24, "0 to 0.3 eV": 0.12, "0 to 1.5 eV": 0.34}, "shares_at_the_fermi_level_percent": {"Ti 3d": 59, "P 3p": 25, "S 3p": 13, "the rest": 4}, "states_at_the_fermi_level_per_eV_per_atom_of_its_element": {"Ti 3d": 0.23, "P 3p": 0.097, "S 3p": 0.049}}, "ground_state": {"method": "r²SCAN", "program": "our DFT code", "energy_above_hull_meV_per_atom": 21, "magnetic_order": "none"}, "notes_on_the_results": {"notes": ["Part of Ti 3d lies far down, among the s bands, which pull its lower mark down to −7.5 eV, so that isn't given as a value.", "Part of P 3p lies far down, among the s bands, which pull its lower mark down to −8.5 eV, so that isn't given as a value.", "Within 1.5 eV of the Fermi level the density of states, per eV and atom and averaged over about 0.1 eV, is highest (1.10) at +1.35 eV. Within 1.5 eV of the Fermi level it is lowest (0.093) at +0.05 eV.", "The remaining notes are on the crystal's structure and ground state.", "The ground state's bands, in r²SCAN, touch or overlap only slightly, and that functional can close a real gap."]}, "run_times": {"this_property": ["Our DFT code, r²SCAN single point with density of states (6 atoms, 11×11×11 k-mesh, 20×20×20 k-mesh for the density of states): 20 s on 16 vCPUs (AMD EPYC)."]}}